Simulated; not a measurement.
{"formula": "CsNpSe2", "space_group": "P6_3/mmc", "property": "relaxed structure and formation energy", "method": {"name": "r²SCAN+rVV10", "program": "dft", "known_error": "On compounds of Pa to Cm in our tests, with or without rVV10, it missed over 50 measured formation enthalpies by 0.07 to 0.08 eV per atom and 147 volumes by 2.2% on average."}, "notes": ["A learned potential took the relaxation's first steps, and DFT finished it. No distortion of lower symmetry was looked for, except any that an order of spins or orbitals brings, so the crystal may be unstable against one.", "The values with spin–orbit coupling rest on a further run, with no atom moved and the spins started along c. All the others leave it out. With Pa to Cm we haven't tested the coupling's effect on the formation energy against measurement, and it can differ much between functionals and between programs.", "The hull is built from a list of measured and predicted phases of these elements, in the same method. Most of those were relaxed by a learned potential and then loosely by DFT, which in a few left the potential's cell as it was.", "In our tests the cohesive energies of Th to Cm missed by up to 1 eV per atom.", "The formation energy is relative to bcc Cs, α-Np and trigonal Se.", "Our list of phases has no other structure of this formula, so none was compared.", "A partly filled 5f shell has several states in r²SCAN, and a calculation can end in one that is up to 0.1 eV per atom above the lowest, with another gap and another ranking of the magnetic orders.", "The moments on neptunium are the spins alone, without the orbital moment, which opposes the spin and is usually as large or larger. The real moments on neptunium, and their order, may be quite different, or they may vanish.", "Neptunium has no stable isotope, so this crystal is radioactive.", "Its two gaps alone don't show whether spin–orbit coupling has inverted the bands.", "With spin–orbit coupling a gap in r²SCAN+rVV10 is usually too narrow, unless the bands are inverted, so it needn't be nearer the real one than the gap without.", "r²SCAN+rVV10 can choose the wrong magnetic order, or give one to a crystal that really has none."], "caution": "Some of these results are doubtful; see the notes after them.", "structure": {"cell": {"a": 4.336, "c": 16.654}, "sites": [["Cs", "2c", "1/3", "2/3", 0.25], ["Np", "2a", 0, 0, 0], ["Se", "4f", "1/3", "2/3", 0.5956]], "relaxed_in": "r²SCAN+rVV10", "before_relaxation": {"source": "a calculated one from the Alexandria database", "space_group": "P6_3/mmc", "cell": {"a": 4.31, "c": 16.753}, "sites": [["Cs", "2c", "1/3", "2/3", 0.25], ["Np", "2a", 0, 0, 0], ["Se", "4f", "1/3", "2/3", 0.5928]]}}, "values": {"formation_energy_eV_per_atom": -1.805, "energy_above_hull_meV_per_atom": 0, "cohesive_energy_eV_per_atom": 4.58, "band_gap_eV": 0.58, "gap_is_direct": false, "least_direct_gap_eV": 0.69, "density_g_per_cm3": 6.47, "volume_Å3_per_atom": 33.89, "magnetic_order": "ferromagnetic", "kind_of_order_is_decided_in_this_method": false, "net_moment_μB_per_formula_unit": 4.0, "formation_energy_with_spin_orbit_eV_per_atom": -1.753, "band_gap_with_spin_orbit_eV": 0.3, "dimensions_of_bonding": 3, "is_polar": false, "nearest_neighbours_Å": {"Np–Se": 2.97, "Cs–Se": 3.59}, "neighbours": {"Cs": "6 Se at 3.59 Å [CsSe₆ trigonal prism]", "Np": "6 Se at 2.97 Å [NpSe₆ octahedron, angles 86 to 94°]", "Se": "3 Np at 2.97 Å and 3 Cs at 3.59 Å"}, "lowest_mixture_of_other_formulas": [{"formula": "Np2Se3", "space_group": "Pnma", "share_of_atoms": 0.625, "formation_energy_eV_per_atom": -1.866, "structure_is_by_analogy": true}, {"formula": "Cs2Se", "space_group": "Pnma", "share_of_atoms": 0.375, "formation_energy_eV_per_atom": -1.319, "structure_is_from": "the Materials Project"}], "energy_above_that_mixture_meV_per_atom": -144}, "notes_on_the_results": {"notes": ["Through its 6 Se, Np shares edges with 6 Np. That count leaves out Cs.", "The relaxed crystal is itself among the listed phases, one from Alexandria.", "The magnetic order is undecided, since the lowest states are too close to rank with confidence.", "The gap depends on the order: in r²SCAN+rVV10 and on the same k-points, another state, with opposed spins and no net moment, has a gap that is 0.16 eV wider.", "A distortion to a lower symmetry shifts atoms by up to 0.01 Å, which is averaged out in the structure that is given.", "The band gap is indirect, from Γ to M. Both edges of the gap belong to the majority spin. The least direct gap within one spin lies at M. r²SCAN puts the filled 5f levels of neptunium too high and the empty ones too low, so the real gap may be much wider than r²SCAN's."]}, "run_times": {"relaxation_and_ground_state": ["The learned potential PET-OMat, first guess at the structure, which DFT may not use (8 atoms): 8 s on 4 vCPUs (AMD EPYC).", "r²SCAN+rVV10 single point, 13 runs (spin-polarised): from 32 s (8 atoms, 54 k-points) to 6.8 min (16 atoms, 24 k-points, light settings) on 4 vCPUs, summing to 30 min.", "r²SCAN+rVV10 single point, 15 runs (spin-polarised): from 32 s (16 atoms, 32 k-points, light settings) to 3.3 min (16 atoms, 128 k-points, light settings) on 16 vCPUs, summing to 25 min.", "r²SCAN+rVV10 relaxation, 5 runs (spin-polarised): from 38 s (8 atoms, 243 k-points, 2 steps) to 7.3 min (16 atoms, 32 k-points, 5 steps) on 16 vCPUs, summing to 13 min.", "r²SCAN+rVV10 relaxation, with its SCF unconverged (16 atoms, 32 k-points, spin-polarised): 2.9 min on 16 vCPUs (Intel Xeon).", "r²SCAN+rVV10 single point with band energies, 2 runs (8 atoms, 160 k-points, spin-polarised): 37 s (bands at 13 k-points) and 1.9 min (bands at 112 k-points) on 16 vCPUs.", "r²SCAN+rVV10 single point with band energies (8 atoms, 48 k-points, bands at 12 k-points, spin-polarised): 2.8 min on 4 vCPUs (Intel Xeon).", "r²SCAN+rVV10+SOC single point with band energies, 2 runs (8 atoms, 48 k-points): 2.6 min (bands at 12 k-points) and 11 min (with a search for the band edges over many further k-points) on 16 vCPUs.", "Together these used 18 vCPU-hours."]}}